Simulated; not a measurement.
{"material": "Cmcm Pd₃Te₂(010) on P4/mmm FePt(001)", "family": "joints between two conductors", "design": {"substrate": "FePt", "film": "Pd3Te2", "fit": 1}, "method": "One abrupt interface between two stoichiometric slabs in vacuum, at 0 K, with the film strained to the substrate. Indices are on the axes of each space group's standard setting. Each crystal was relaxed beforehand in r²SCAN+rVV10 in VASP. The learned potential PET-MAD ranked its faces and endings, and with D3 chose the arrangement, and but for magnetic metals and some other magnets set the film's thinning and inner displacements and each slab's far face, which DFT holds as they are. r²SCAN+rVV10 in our DFT code (PAW, 480 eV, dipole correction) relaxed up to 6 Å on each side of the interface, and the same atoms of each slab alone, for up to three pairs of endings. The values are those of the pair with the highest work of separation less the cost of its two cuts, which is the potential's less what the bare slabs gain in DFT.", "check_against_measurements": {"summary": "The works were compared with published values for 30 pairs. The 6 pairs of solid elements, whose values rest on estimated surface energies, were 0.27 J/m² off (root mean square), but the 24 of a metal on a carbide, nitride or boride, mostly measured as liquid drops and then raised by 28% (the median by which the solid metals' calculated surface energies exceed their liquids' measured surface tensions), were 1.3 J/m² too high on average, and their differences hardly beat predicting none (1.15 against 1.26 J/m²). The work functions of 41 faces, nearly all of elements, were 0.31 eV off, and 0.11 eV too low on average. Works between other compounds, and the distance, are unchecked. About a fifth of the library was added after this comparison: most of its magnets, ordered alloys and semimetals, every crystal of over 24 atoms, and those with Pr, Nd or a noble gas.", "properties": {"work of separation": {"bar": "missed, with an error in a change of 1.18 J/m², against a bar of 0.45 and 1.44 for predicting no change", "least_change_taken_as_resolved": "1.45 J/m²"}, "contact potential": {"bar": "missed, with an error in a change of 0.41 eV, against a bar of 0.30 and 0.82 for predicting no change", "least_change_taken_as_resolved": "0.45 eV"}}}, "warnings": ["Nothing tests how far the two crystals would react in time, or whether this interface could be grown. Other faces, endings or oxygen contents can give very different values."], "substrate": {"formula": "FePt", "space_group": "P4/mmm", "lattice_lengths_A": [2.727, 2.727, 3.709], "face": "(001)", "cells_in_the_ending": 1, "outer_planes_before_relaxing": "Fe, Pt at 1.9 Å", "on_the_relaxed_bare_face": "each element's outermost atom lies at a depth of 0.0 Å for Fe and 1.8 Å for Pt", "bare_work_function_eV": 4.52}, "film": {"formula": "Pd3Te2", "space_group": "Cmcm", "lattice_lengths_A": [3.875, 12.691, 7.969], "face": "(010)", "cells_in_the_ending": 1, "outer_planes_before_relaxing": "Pd, Te₂ at 0.4 Å, Pd at 0.8 Å, Pd₂ at 2.5 Å", "on_the_relaxed_bare_face": "each element's outermost atom lies at a depth of 0.0 Å for Te and 0.0 Å for Pd", "note": "The lattice lengths are the unstrained crystal's, and the bare levels the strained film's.", "bare_work_function_eV": 4.92}, "fit": "1 cell of Pd₃Te₂(010) on 4 of FePt(001), with [100] along [110], in 29.8 Å² and 52 atoms; the film is strained by −0.5% and −3.2% in the plane and +2.3% along its normal", "values": {"work_of_separation_J_per_m2": 3.29, "shortest_distance_across_A": 2.69, "contact_potential_eV": 0.4}, "standard_errors": {}, "definitions": {"work_of_separation_J_per_m2": "The energy to part the interface into two relaxed slabs, with the film still strained.", "shortest_distance_across_A": "The shortest distance between an atom of the substrate and one of the film.", "contact_potential_eV": "The film's work function less the substrate's, on the bare faces that join."}, "search": ["the learned potential PET-MAD, with D3's dispersion, relaxed 48 placings of 6 pairs of endings, and has a work of separation of 4.36 J/m² for this one", "FePt ends, before relaxing and in one cell of its face, in Fe, Pt at 1.9 Å", "Pd₃Te₂ ends, before relaxing and in one cell of its face, in Pd, Te₂ at 0.4 Å, Pd at 0.8 Å, Pd₂ at 2.5 Å", "the potential has no spin, and was given Cr in place of Fe", "in the search, ferromagnetic FePt kept its bulk's structure throughout"], "other_endings": ["in the same DFT with Pd₃Te₂ ending in Pd₂, Te₂ at 1.1 Å, Pd₂ at 2.2 Å, which ranks 0.24 J/m² behind: contact potential +0.34 eV and work of separation 3.06 J/m², with a bare work function of 4.87 eV for Pd₃Te₂ and Pd–Fe nearest across (its joined cell's furthest atom, of Te, moved 3.89 Å; less sure, for a rearranged joined cell and a rearranged bare slab)", "in the same DFT with Pd₃Te₂ ending in Te, Pd₂ at 1.2 Å, Pd at 2.9 Å (the cut goes through a plane of Te₂, and leaves it partly filled, with Te), which ranks 0.32 J/m² behind: contact potential +0.54 eV and work of separation 3.02 J/m², with a bare work function of 5.06 eV for Pd₃Te₂ and Pd–Fe nearest across (its joined cell's furthest atom, of Te, moved 2.15 Å; less sure, for a rearranged joined cell)"], "bonding": "shortest distance across 2.69 Å (Pd–Fe, the film's atom first); contacts within 1.17 times their covalent radii and 0.7 Å of both atoms' shortest: Pd–Fe 26.9 per nm² at 2.69–2.93 Å, Te–Fe 26.9 per nm² at 2.80–2.87 Å", "structure": {"cell_A": [[2.727, 2.727, 0.0], [-5.454, 5.454, 0.0], [0.0, 0.0, 40.32]], "symbols": "Pt Fe Pt Fe Pt Fe Pt Fe Pt Fe Pt Fe Pt Fe Pt Fe Pt Fe Pt Fe Pt Fe Pt Fe Pt Fe Pt Fe Pt Fe Pt Fe Pd Pd Te Te Pd Pd Pd Te Te Pd Pd Pd Te Te Pd Pd Pd Te Te Pd", "substrate_atoms": 32, "positions_from_the_learned_potential_A": [[-1.36, 4.09, 7.36], [-2.73, 2.73, 9.22], [-1.36, 4.09, 11.07], [-2.73, 2.73, 12.93], [-1.36, 4.09, 14.78], [-2.73, 2.73, 16.64], [-1.36, 4.09, 18.49], [-2.73, 2.73, 20.35], [-4.09, 4.09, 7.36], [-2.73, 5.45, 9.22], [-4.09, 4.09, 11.07], [-2.73, 5.45, 12.93], [-4.09, 4.09, 14.78], [-2.73, 5.45, 16.64], [-4.09, 4.09, 18.49], [-2.73, 5.45, 20.35], [1.36, 1.36, 7.36], [0.0, 0.0, 9.22], [1.36, 1.36, 11.07], [0.0, 0.0, 12.93], [1.36, 1.36, 14.78], [0.0, 0.0, 16.64], [1.36, 1.36, 18.49], [0.0, 0.0, 20.35], [-1.36, 1.36, 7.36], [0.0, 2.73, 9.22], [-1.36, 1.36, 11.07], [0.0, 2.73, 12.93], [-1.36, 1.36, 14.78], [0.0, 2.73, 16.64], [-1.36, 1.36, 18.49], [0.0, 2.73, 20.35], [-2.21, 5.22, 32.96], [-0.25, 3.26, 32.95], [1.5, 1.51, 32.32], [-2.59, 2.88, 32.01], [-4.35, 4.63, 30.9], [-0.85, 1.13, 30.9], [-2.59, 2.88, 29.33], [0.14, 2.87, 28.87], [-2.6, 5.62, 28.87], [0.13, 0.15, 28.37], [-3.6, 3.85, 26.79], [-1.63, 1.86, 26.8], [0.16, 0.17, 25.72], [-1.26, 4.21, 25.48], [-2.92, 5.98, 24.57], [0.52, 2.54, 24.56], [-1.37, 4.08, 22.52], [1.36, 4.09, 22.27], [-1.36, 6.81, 22.26], [-4.1, 6.8, 22.2]], "relaxed_positions_A": [[-1.36, 4.09, 7.36], [-2.73, 2.73, 9.22], [-1.36, 4.09, 11.07], [-2.73, 2.73, 12.93], [-1.36, 4.09, 14.78], [-2.73, 2.73, 16.63], [-1.36, 4.09, 18.5], [-2.73, 2.72, 20.37], [-4.09, 4.09, 7.36], [-2.73, 5.45, 9.22], [-4.09, 4.09, 11.07], [-2.73, 5.45, 12.93], [-4.09, 4.09, 14.78], [-2.73, 5.46, 16.63], [-4.08, 4.09, 18.48], [-2.69, 5.44, 20.31], [1.36, 1.36, 7.36], [0.0, 0.0, 9.22], [1.36, 1.36, 11.07], [0.0, 0.0, 12.93], [1.36, 1.36, 14.78], [-0.0, 0.0, 16.63], [1.36, 1.37, 18.49], [0.0, -0.01, 20.28], [-1.36, 1.36, 7.36], [0.0, 2.73, 9.22], [-1.36, 1.36, 11.07], [0.0, 2.73, 12.93], [-1.36, 1.36, 14.78], [-0.0, 2.73, 16.63], [-1.37, 1.37, 18.49], [-0.03, 2.77, 20.31], [-2.24, 5.18, 33.05], [-0.28, 3.22, 33.04], [1.46, 1.46, 32.42], [-2.63, 2.83, 32.11], [-4.38, 4.59, 30.99], [-0.88, 1.08, 30.99], [-2.63, 2.84, 29.42], [0.11, 2.82, 28.97], [-2.64, 5.57, 28.97], [0.1, 0.11, 28.47], [-3.64, 3.81, 26.88], [-1.66, 1.82, 26.88], [0.14, 0.15, 25.81], [-1.3, 4.16, 25.57], [-2.94, 5.96, 24.64], [0.5, 2.52, 24.63], [-1.38, 4.08, 22.55], [1.36, 4.08, 22.4], [-1.37, 6.81, 22.4], [-4.11, 6.8, 22.18]], "largest_force_eV_per_A": 0.072}, "run_times": ["structure search with the learned potential PET-MAD and D3 (52 atoms): 194 s on 16 vCPUs (AMD EPYC).", "r²SCAN+rVV10 relaxation of a slab in our DFT code, 7 runs (20 to 52 atoms): 47 to 745 s each on 16 vCPUs (Intel Xeon).", "r²SCAN+rVV10 single point of a slab in our DFT code, 7 runs (20 to 52 atoms): 30 to 808 s each on 16 vCPUs (Intel Xeon)."]}